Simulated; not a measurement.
{"material": "amorphous SiO₂/largely crystalline HfO₂ with an oxide layer of 75% Nb and 25% La", "family": "dipole layers between amorphous silica and largely crystalline hafnia", "design": {"dopant": "Nb", "codopant": "La", "share": 25}, "added_cations_1e14_per_cm2": {"La": 1.81, "Nb": 5.44}, "method": "Learned potentials made this structure. NEP89 quenched the two films, and PET-MAD relaxed them, and then, with every mass set to 25 u, melted the middle of the stack at 5000 K, held it at 3200 K for 4.5 ps, cooled it to 1400 K in 9 ps and then to 100 K, and relaxed it. r²SCAN at 500 eV (PAW, Γ point, dipole correction) then relaxed it for up to 12 steps, towards 0.12 eV/Å. Atoms tagged 0 stayed where the potentials put them, and those tagged 2 moved as one body. The undoped stacks' and crystalline oxides' values were calculated beforehand in the DFT code, with the same PAW files. A threshold shift is the vacuum step of a blank, which is the same stack with a layer of HfO₂, less this stack's.", "check_against_measurements": "This method missed its check: for six elements, differences between mean shifts were 0.32 V off, where 0.25 was allowed and predicting no change gives 0.44. That supports a large change's direction, and not its size. The other quantities are unchecked. No measured shift was compared for Nb.", "limits": "There is no silicon channel, gate metal or fixed charge, and the layer was put at the interface by hand. The potentials have no explicit long-range electrostatics. PET-MAD's energies favour large dipoles more than r²SCAN's do, so it probably exaggerates differences between layers. The slab's free faces can set its gap. The melt's height is fixed by an assumed volume for each oxide, which the added thickness mostly repeats.", "note": "This is one small glass. Its step scatters from glass to glass by 0.6 to 1.2 V, depending on the layer, so only the mean of many is a prediction. A state's shares are as the DFT code divides it among the atoms, and another division would give other shares.", "zero_of_the_shifts": "The blank only adds HfO₂ to HfO₂, which should shift nothing, yet its vacuum step lies 0.26 ± 0.05 V from that of the stack with no layer, for an unknown cause. So the zero of these shifts is unsure by about that much, and those from the blank were mostly more negative than the measured ones. This layer's mean shift is negative from the blank and positive from the stack with no layer, so the calculation doesn't show which way it moves a threshold.", "threshold_shift_of_all_cells_V": {"mean": -0.256, "standard_error": 0.071, "cells": 127, "mean_from_the_stack_with_no_layer": 0.009}, "r2SCAN": {"vacuum_step_hafnia_less_silica_eV": -0.349, "slab_gap_eV": 3.513, "highest_filled_state_shares": {"O": 0.95, "Si": 0.01, "Hf": 0.03, "Nb": 0.01, "La": 0.01}, "lowest_empty_state_shares": {"O": 0.32, "Si": 0.01, "Hf": 0.0, "Nb": 0.65, "La": 0.01}, "threshold_shift_V": -1.033, "largest_force_left_eV_per_angstrom": 0.59, "dopants": {"La": {"effective_coordination_number": 6.04, "oxygen_bond_angstrom": 2.488, "share_of_its_oxygens_on_Si": 0.36, "share_of_its_oxygens_on_Hf": 0.43}, "Nb": {"effective_coordination_number": 4.33, "oxygen_bond_angstrom": 1.889, "share_of_its_oxygens_on_Si": 0.25, "share_of_its_oxygens_on_Hf": 0.42}}, "Si_O_Si_bridges": 40, "oxygens_on_one_Si": 15, "O_O_bonds": 0}, "structure_from_the_learned_potentials": {"cell_angstrom": [10.5, 10.5, 30.0], "elements": "O O O O O O O O Si O Si O O O Si O Si O O Si O Si O O Si Si Si O O O Si O O O Si O Si O O O Si O O O O O O O O Si Si Si Si O Si O O O O Si O O Si O Si O Si O O O Si Si Hf O O Hf Hf O O O O Hf O O O O O Hf O Hf O O O O Hf O O Hf O Hf O Hf O O O O O O Hf O O O O Hf Hf Hf O Hf O O Hf O O O Hf O Hf O O O Hf Hf O O Hf O Hf O O O Hf O Hf O O O O O Nb O O O O Nb O Nb La O O Nb O O O O O Nb O O Nb La", "tags": "00101010110110110010100000011110010101010110100010100010111100111010101121212222121221211112112121121212221122221211212211212212212211211112121111111111111111111111111111", "positions_angstrom": [[5.346, 7.885, 5.646], [6.791, 5.822, 6.046], [6.726, 2.094, 10.233], [0.037, 2.566, 6.862], [9.39, 8.516, 13.513], [3.437, 4.273, 8.28], [7.96, 2.872, 13.0], [1.665, 0.792, 5.893], [3.863, 8.829, 11.657], [9.364, 1.52, 9.754], [1.586, 2.216, 6.656], [7.222, 4.976, 9.933], [0.238, 8.302, 11.393], [2.336, 8.826, 7.392], [7.835, 1.61, 9.289], [1.694, 3.691, 9.895], [7.77, 0.373, 6.494], [4.191, 5.452, 6.022], [7.858, 6.612, 11.839], [1.474, 7.513, 7.868], [3.378, 10.337, 11.445], [8.383, 5.905, 6.316], [7.542, 0.557, 8.09], [5.347, 9.317, 7.842], [9.937, 8.491, 6.106], [5.214, 8.133, 8.956], [2.143, 9.734, 6.031], [2.683, 1.964, 12.789], [3.591, 10.21, 14.768], [4.159, 8.488, 10.078], [10.3, 1.492, 11.09], [5.153, 6.782, 8.041], [8.458, 3.424, 8.181], [0.158, 7.959, 17.354], [2.932, 2.97, 9.095], [0.03, 2.077, 14.362], [5.375, 6.476, 6.444], [4.009, 1.266, 17.424], [8.534, 5.994, 7.941], [5.427, 5.507, 11.632], [9.028, 3.075, 6.683], [8.106, 3.105, 15.808], [9.871, 4.848, 9.859], [8.937, 9.77, 6.195], [1.045, 5.692, 11.555], [9.098, 7.178, 5.569], [3.725, 9.862, 5.59], [1.899, 6.135, 7.088], [1.295, 1.09, 10.641], [8.52, 4.809, 9.051], [7.016, 9.638, 16.637], [2.922, 4.879, 6.85], [5.168, 9.394, 6.213], [10.449, 7.977, 7.56], [10.411, 9.415, 12.561], [0.84, 8.941, 5.326], [6.457, 7.599, 9.941], [1.166, 9.924, 13.362], [9.681, 0.274, 11.97], [2.749, 1.279, 11.356], [6.382, 10.398, 5.78], [2.355, 1.893, 8.042], [1.426, 7.229, 11.069], [3.712, 2.208, 10.308], [8.051, 4.14, 17.07], [8.192, 1.866, 5.986], [5.074, 10.159, 14.057], [2.261, 3.598, 6.058], [1.646, 7.223, 9.452], [8.988, 4.465, 5.831], [0.558, 4.327, 10.81], [6.569, 6.21, 10.819], [3.957, 2.486, 24.248], [4.501, 6.214, 18.81], [2.668, 4.24, 24.618], [5.676, 7.778, 19.179], [1.292, 4.238, 23.148], [0.169, 9.489, 22.852], [7.949, 5.982, 22.658], [7.944, 9.483, 22.657], [9.344, 5.066, 16.758], [3.954, 9.486, 24.249], [9.938, 6.015, 19.141], [5.422, 5.987, 22.851], [5.108, 7.736, 24.67], [4.013, 7.819, 20.683], [2.695, 9.487, 22.666], [2.965, 6.152, 20.373], [7.027, 6.139, 19.4], [0.347, 2.257, 20.038], [1.572, 9.45, 18.921], [7.913, 7.735, 24.61], [4.2, 4.485, 20.541], [1.87, 6.603, 18.722], [1.291, 7.739, 23.15], [5.338, 4.528, 14.341], [2.663, 0.737, 24.62], [2.836, 9.53, 20.467], [9.239, 1.074, 20.632], [3.959, 5.986, 24.246], [5.466, 2.506, 19.548], [6.543, 4.238, 23.143], [8.57, 9.959, 16.344], [10.354, 7.739, 24.674], [5.11, 4.237, 24.671], [2.665, 7.74, 24.622], [9.316, 9.391, 19.035], [1.64, 3.973, 20.991], [9.202, 9.486, 24.241], [2.699, 5.99, 22.665], [0.172, 2.489, 22.852], [5.418, 9.489, 22.853], [4.334, 9.386, 18.733], [9.204, 2.488, 24.242], [1.939, 0.927, 14.484], [7.718, 2.456, 20.457], [5.105, 0.738, 24.673], [5.708, 4.562, 19.037], [7.912, 0.739, 24.606], [10.352, 0.738, 24.67], [10.229, 10.24, 17.408], [4.373, 4.02, 17.438], [7.915, 4.24, 24.619], [6.649, 8.37, 20.79], [6.535, 0.738, 23.141], [7.946, 2.496, 22.658], [8.234, 9.643, 20.669], [0.175, 5.99, 22.857], [10.357, 4.236, 24.672], [2.348, 2.367, 19.078], [1.289, 0.738, 23.148], [9.204, 5.986, 24.244], [6.787, 0.655, 20.943], [4.299, 6.924, 15.797], [6.538, 7.738, 23.14], [4.036, 0.681, 20.53], [0.173, 7.879, 19.481], [10.376, 1.53, 18.244], [1.482, 0.848, 21.064], [2.697, 2.484, 22.666], [3.369, 2.675, 20.753], [5.42, 2.489, 22.853], [8.577, 5.695, 20.571], [9.201, 7.694, 20.935], [9.397, 3.711, 20.522], [1.511, 6.448, 15.839], [2.703, 7.721, 11.934], [1.516, 7.759, 21.046], [5.684, 5.848, 15.475], [2.564, 2.553, 15.545], [4.945, 8.92, 12.879], [6.618, 8.279, 17.444], [7.664, 3.449, 18.495], [5.06, 0.74, 18.756], [7.158, 6.855, 14.636], [9.176, 3.283, 14.23], [2.62, 8.484, 16.666], [1.392, 4.221, 17.528], [10.42, 3.058, 11.68], [2.85, 3.038, 17.273], [6.644, 0.27, 17.845], [5.488, 1.04, 13.359], [6.116, 9.735, 15.274], [1.272, 10.357, 16.134], [9.505, 5.227, 13.86], [0.547, 5.92, 17.25], [6.688, 5.087, 16.97], [6.86, 4.239, 21.016], [8.581, 6.82, 13.493], [5.646, 3.038, 12.306]]}, "structure_after_r2SCAN": {"cell_angstrom": [10.5, 10.5, 30.0], "elements": "O O O O O O O O Si O Si O O O Si O Si O O Si O Si O O Si Si Si O O O Si O O O Si O Si O O O Si O O O O O O O O Si Si Si Si O Si O O O O Si O O Si O Si O Si O O O Si Si Hf O O Hf Hf O O O O Hf O O O O O Hf O Hf O O O O Hf O O Hf O Hf O Hf O O O O O O Hf O O O O Hf Hf Hf O Hf O O Hf O O O Hf O Hf O O O Hf Hf O O Hf O Hf O O O Hf O Hf O O O O O Nb O O O O Nb O Nb La O O Nb O O O O O Nb O O Nb La", "tags": "00101010110110110010100000011110010101010110100010100010111100111010101121212222121221211112112121121212221122221211212211212212212211211112121111111111111111111111111111", "positions_angstrom": [[5.346, 7.885, 5.646], [6.791, 5.822, 6.046], [6.631, 2.216, 10.073], [0.037, 2.566, 6.862], [9.313, 8.535, 13.592], [3.437, 4.273, 8.28], [7.854, 2.885, 12.881], [1.665, 0.792, 5.893], [3.833, 8.823, 11.633], [9.288, 1.525, 9.785], [1.586, 2.216, 6.656], [7.258, 5.026, 9.966], [0.24, 8.284, 11.494], [2.336, 8.826, 7.392], [7.794, 1.673, 9.245], [1.726, 3.682, 9.933], [7.77, 0.373, 6.494], [4.191, 5.452, 6.022], [7.844, 6.727, 11.808], [1.474, 7.513, 7.868], [3.209, 10.282, 11.427], [8.383, 5.905, 6.316], [7.542, 0.557, 8.09], [5.347, 9.317, 7.842], [9.937, 8.491, 6.106], [5.214, 8.133, 8.956], [2.143, 9.734, 6.031], [2.65, 2.081, 12.62], [3.642, 10.447, 14.616], [4.154, 8.495, 10.06], [10.255, 1.461, 11.091], [5.153, 6.782, 8.041], [8.458, 3.424, 8.181], [0.222, 8.507, 17.14], [2.932, 2.97, 9.095], [-0.024, 2.068, 14.199], [5.375, 6.476, 6.444], [4.004, 1.913, 17.064], [8.534, 5.994, 7.941], [5.355, 5.669, 11.479], [9.028, 3.075, 6.683], [8.275, 3.496, 15.698], [9.905, 4.811, 9.802], [8.937, 9.77, 6.195], [1.045, 5.678, 11.537], [9.098, 7.178, 5.569], [3.725, 9.862, 5.59], [1.899, 6.135, 7.088], [1.234, 1.092, 10.57], [8.52, 4.809, 9.051], [7.12, 10.203, 16.374], [2.922, 4.879, 6.85], [5.168, 9.394, 6.213], [10.449, 7.977, 7.56], [10.363, 9.402, 12.654], [0.84, 8.941, 5.326], [6.517, 7.684, 9.862], [1.114, 9.988, 13.434], [9.652, 0.239, 11.967], [2.706, 1.261, 11.262], [6.382, 10.398, 5.78], [2.355, 1.893, 8.042], [1.411, 7.225, 11.094], [3.722, 2.132, 10.229], [8.115, 4.641, 16.846], [8.192, 1.866, 5.986], [5.091, 10.341, 13.848], [2.261, 3.598, 6.058], [1.607, 7.251, 9.462], [8.988, 4.465, 5.831], [0.558, 4.316, 10.809], [6.595, 6.318, 10.78], [4.113, 3.128, 23.994], [4.627, 6.797, 18.5], [2.824, 4.881, 24.364], [5.787, 8.375, 18.958], [1.448, 4.88, 22.895], [0.326, 10.13, 22.598], [8.105, 6.623, 22.404], [8.1, 10.125, 22.403], [9.243, 5.762, 16.495], [4.11, 10.128, 23.995], [10.036, 6.597, 18.914], [5.579, 6.629, 22.597], [5.264, 8.378, 24.416], [4.135, 8.4, 20.392], [2.852, 10.128, 22.412], [3.053, 6.721, 20.11], [7.14, 6.74, 19.154], [0.49, 2.89, 19.772], [1.674, 10.012, 18.736], [8.07, 8.377, 24.356], [4.334, 5.108, 20.301], [1.961, 7.126, 18.44], [1.447, 8.381, 22.896], [4.934, 4.562, 14.087], [2.819, 1.378, 24.366], [2.985, 10.129, 20.208], [9.402, 1.689, 20.376], [4.116, 6.628, 23.992], [5.484, 3.139, 19.159], [6.699, 4.879, 22.89], [8.667, 10.552, 16.091], [10.51, 8.381, 24.42], [5.266, 4.878, 24.417], [2.822, 8.381, 24.368], [9.446, 9.998, 18.806], [1.801, 4.644, 20.73], [9.358, 10.128, 23.987], [2.856, 6.632, 22.411], [0.328, 3.13, 22.598], [5.574, 10.13, 22.6], [4.448, 9.991, 18.448], [9.36, 3.129, 23.988], [1.924, 1.136, 14.335], [7.9, 3.069, 20.23], [5.262, 1.379, 24.419], [5.84, 5.181, 18.823], [8.069, 1.381, 24.352], [10.509, 1.379, 24.416], [10.318, 10.809, 17.186], [4.235, 4.741, 16.863], [8.072, 4.881, 24.365], [6.779, 8.98, 20.557], [6.692, 1.38, 22.887], [8.102, 3.137, 22.404], [8.352, 10.258, 20.425], [0.331, 6.631, 22.603], [10.513, 4.877, 24.418], [2.476, 3.042, 18.801], [1.445, 1.38, 22.894], [9.36, 6.627, 23.99], [6.928, 1.298, 20.688], [4.274, 7.256, 15.386], [6.694, 8.38, 22.886], [4.164, 1.297, 20.201], [0.294, 8.463, 19.253], [10.541, 2.106, 17.99], [1.659, 1.529, 20.8], [2.854, 3.126, 22.412], [3.508, 3.281, 20.48], [5.576, 3.13, 22.599], [8.696, 6.304, 20.337], [9.331, 8.306, 20.697], [9.555, 4.342, 20.33], [1.47, 6.936, 15.572], [2.722, 7.678, 11.928], [1.657, 8.337, 20.798], [5.267, 5.764, 15.357], [2.339, 2.931, 15.296], [4.958, 9.016, 12.788], [6.796, 8.923, 17.316], [7.887, 3.995, 18.322], [5.087, 1.372, 18.368], [6.993, 6.604, 14.492], [9.153, 3.316, 14.009], [2.73, 8.834, 16.452], [1.259, 4.71, 17.242], [10.382, 3.05, 11.664], [2.75, 3.601, 16.918], [6.644, 0.949, 17.407], [5.408, 1.16, 13.009], [6.234, 10.08, 15.006], [1.458, 10.778, 16.076], [9.497, 5.216, 13.646], [0.495, 6.477, 16.998], [6.641, 5.381, 16.78], [6.972, 4.844, 20.747], [8.491, 6.812, 13.52], [5.549, 3.209, 12.113]]}, "run_times": ["melt and quench of 2 cells with the learned potential PET-MAD, 64 runs (170 atoms): 2,543 to 5,488 s each on 4 vCPUs (AMD EPYC, Intel Xeon).", "r²SCAN relaxation, 128 runs (170 atoms): 110 to 845 s each on 16 vCPUs (AMD EPYC, Intel Xeon).", "HSE06 single point, 4 runs (170 atoms): 463 to 545 s each on 16 vCPUs (AMD EPYC)."]}